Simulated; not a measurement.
{"formula": "Ca2Mn2Si4O11(OH)4·2H2O", "space_group": "C2", "property": "spontaneous polarisation and its reversal", "method": {"name": "r²SCAN+U (U = 1.7 eV on Mn), by the Berry phase along a path from a relaxed non-polar structure, at 0 K", "program": "The DFT code, with our own scripts for that structure, the path, the branch and the barrier", "known_error": "In our only test against measurement of a route that moves protons, the tilting of thiourea's molecules, the polarisation was 1.9 times the measured one, and in ice a route that passes them between molecules gave one opposite to the molecules' own dipoles."}, "notes": ["The polarisation is the change from the reference, a non-polar structure halfway to the reversed crystal, on the one branch that the Berry phase follows over 6 points of a path from there to the crystal, which are interpolated and not relaxed. It is the charge that this route carries, and one that moves other atoms, or turns whole molecules, can give another size or the opposite sign.", "Protons move on this route. One that turns whole molecules or groups right over isn't tried, and may be far easier, with a polarisation of another size or the opposite sign.", "The shifts of the crystal's sites run from the reference to the crystal, and are measured from the mean of the O atoms.", "The reference is the top of the path. Another route could be easier.", "References were sought only in the crystal's primitive cell. An antipolar order that needs a larger cell wasn't tried, and could lie far lower, even below the crystal.", "The remaining notes are on the crystal's structure and ground state.", "In our tests on oxides, the gap in r²SCAN with a U missed measured ones by 0.5 eV on average, and was about as often too wide as too narrow.", "r²SCAN+U can choose the wrong magnetic order, or give one to a crystal that really has none."], "caution": "Some of these results are doubtful; see the notes after them.", "structure": {"cell": {"a": 9.089, "b": 6.194, "c": 11.987, "beta": 90.89}, "sites": [["Ca", "4c", 0.2006, 0, 0.7538], ["Mn", "4c", 0.2489, 0.7571, 0.4984], ["H", "4c", 0.1148, 0.01, 0.3747], ["H", "4c", 0.0869, 0.8563, 0.1875], ["H", "4c", 0.1283, 0.095, 0.1743], ["H", "4c", 0.2199, 0.253, 0.9817], ["Si", "4c", 0.0348, 0.5069, 0.6522], ["Si", "4c", 0.1054, 0.5244, 0.8951], ["O", "2a", 0, 0.5618, 0], ["O", "4c", 0.0088, 0.5161, 0.2124], ["O", "4c", 0.0601, -0.0026, 0.2148], ["O", "4c", 0.1273, 0.5027, 0.4046], ["O", "4c", 0.1282, 0.7249, 0.629], ["O", "4c", 0.1393, 0.009, 0.4541], ["O", "4c", 0.1324, 0.2906, 0.6347], ["O", "4c", 0.1853, 0.2844, 0.9035], ["O", "4c", 0.2237, 0.7144, 0.8852]], "relaxed_in": "r²SCAN+U (U = 1.7 eV on Mn)", "starting_structure": "a calculated one from the Materials Project"}, "values": {"spontaneous_polarisation_μC_per_cm2": 1.5, "switching_barrier_upper_bound_meV_per_atom": 8.1, "polar_well_depth_upper_bound_meV_per_atom": null, "ideal_switching_field_upper_bound_MV_per_cm": null, "its_components_along_the_axes_μC_per_cm2": {"b": 1.5}, "quanta_between_branches_μC_per_cm2": {"b": 29.4}, "shifts_along_the_polarisation_Å": {"Ca": -0.05, "Mn": -0.01, "H1": 0.01, "H2": -0.19, "H3": -0.21, "H4": -0.03, "Si1": -0.01, "Si2": 0.1, "O1": 0.33, "O2": 0.05, "O3": -0.07, "O4": -0.03, "O5": -0.01, "O6": 0.0, "O7": 0.0, "O8": -0.04, "O9": -0.07}, "reference_band_gap_eV": 1.54, "reference_energy_above_the_crystal_meV_per_atom": null, "reference_structure": {"space_group": "C2/m", "cell": {"a": 9.05, "b": 6.196, "c": 11.921, "beta": 91.96}, "sites": [["Ca", "4i", 0.2952, 0, 0.7421], ["Mn", "4e", 0.25, 0.25, 0], ["H", "4f", 0.25, 0.25, 0.5], ["H", "4i", 0.3858, 0, 0.1271], ["H", "8j", 0.1052, 0.3794, 0.6702], ["Si", "4i", 0.0386, 0, 0.1526], ["Si", "4i", 0.1113, 0, 0.3982], ["O", "2c", 0, 0, 0.5], ["O", "4i", 0.0021, 0, 0.712], ["O", "4i", 0.1249, 0, 0.9054], ["O", "4i", 0.3625, 0, 0.047], ["O", "4i", 0.4439, 0, 0.294], ["O", "8j", 0.1343, 0.2178, 0.1333], ["O", "8j", 0.2128, 0.217, 0.402]]}}, "ground_state": {"method": "r²SCAN+U", "program": "dft", "energy_above_hull_meV_per_atom": 15, "magnetic_order": "ferromagnetic", "kind_of_order_is_decided_in_this_method": false}, "notes_on_the_results": {"notes": ["Relaxed with its symmetry held, the reference came out 8.1 meV per atom above the crystal. It is given with its own axes, origin and order of sites.", "No switching field is given, since the polarisation, as interpolated over 4 even steps, grows only slowly along part of the path, or falls there.", "The path has a gap at every point that was calculated.", "With a U this crystal's electrons have several states, which weren't searched again in the reference. That could therefore lie lower, so its energy, the well's depth and the field aren't given as values. Where a reference slides back into the crystal, it is relaxed again from a symmetric filling of the orbitals, which can leave it tens of meV per atom too high.", "The remaining notes are on the crystal's structure and ground state.", "The magnetic order is undecided, since the lowest states are too close to rank with confidence.", "The gap depends on the order: in r²SCAN+U and on the same k-points, another state, with opposed spins and no net moment, has a gap that is 0.15 eV wider."]}, "run_times": {"this_property": ["r²SCAN+U relaxation (33 atoms, 30 k-points, spin-polarised, 8 steps): 34 s on 16 vCPUs (Intel Xeon).", "r²SCAN+U single point (33 atoms, 128 k-points, spin-polarised): 21 s on 16 vCPUs (Intel Xeon).", "r²SCAN+U single point with band energies, 2 runs (33 atoms, 128 k-points, spin-polarised): 26 s (bands at 30 k-points) and 29 s (bands at 74 k-points) on 16 vCPUs.", "r²SCAN+U single point with Berry-phase polarisation, 6 runs (33 atoms, 75 k-points, spin-polarised): 15 to 51 s each on 16 vCPUs, summing to 3.1 min.", "Together these used 79 vCPU-minutes."]}}